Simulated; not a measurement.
{"formula": "Rb2LiEuI6", "space_group": "Fm-3m", "property": "relaxed structure and formation energy", "method": {"name": "r²SCAN+rVV10", "program": "dft"}, "notes": ["A learned potential took the relaxation's first steps, and DFT finished it. No distortion of lower symmetry was looked for, except any that an order of spins or orbitals brings, so the crystal may be unstable against one.", "The values with spin–orbit coupling rest on a further run, with no atom moved and the spins started along c. All the others leave it out.", "The hull is built from a list of measured and predicted phases of these elements, in the same method. Most of those were relaxed by a learned potential and then loosely by DFT, which in a few left the potential's cell as it was.", "Our list of phases has no other structure of this formula, so none was compared.", "r²SCAN can make the volume of a compound of divalent Eu 5% too small."], "caution": "Some of these results are doubtful; see the notes after them.", "structure": {"cell": {"a": 11.899}, "sites": [["Rb", "8c", 0.25, 0.25, 0.25], ["Li", "4a", 0, 0, 0], ["Eu", "4b", 0.5, 0.5, 0.5], ["I", "24e", 0.2424, 0, 0]], "relaxed_in": "r²SCAN+rVV10", "before_relaxation": {"source": "a guess, made by putting other elements into a known structure and scaling its cell", "space_group": "Fm-3m", "cell": {"a": 11.924}, "sites": [["Rb", "8c", 0.25, 0.25, 0.25], ["Li", "4a", 0, 0, 0], ["Eu", "4b", 0.5, 0.5, 0.5], ["I", "24e", 0.2437, 0, 0]]}}, "values": {"formation_energy_eV_per_atom": -1.489, "energy_above_hull_meV_per_atom": 60, "cohesive_energy_eV_per_atom": 2.93, "band_gap_eV": 0.0, "states_at_fermi_level_per_eV_per_atom": 0.65, "unenhanced_sommerfeld_coefficient_mJ_per_K2_per_mol_of_atoms": 1.54, "density_g_per_cm3": 4.3, "volume_Å3_per_atom": 42.12, "magnetic_order": "ferromagnetic", "kind_of_order_is_decided_in_this_method": true, "net_moment_μB_per_formula_unit": 6.03, "formation_energy_with_spin_orbit_eV_per_atom": -1.484, "band_gap_with_spin_orbit_eV": 0.0, "states_at_fermi_level_with_spin_orbit_per_eV_per_atom": 0.67, "dimensions_of_bonding": 3, "is_polar": false, "nearest_neighbours_Å": {"Li–I": 2.88, "Eu–I": 3.06, "Rb–I": 4.21}, "neighbours": {"Rb": "12 I at 4.21 Å [RbI₁₂ cuboctahedron]", "Li": "6 I at 2.88 Å [LiI₆ octahedron]", "Eu": "6 I at 3.06 Å [EuI₆ octahedron]", "I": "1 Li at 2.88 Å, 1 Eu at 3.06 Å and 4 Rb at 4.21 Å"}, "lowest_mixture_of_other_formulas": [{"formula": "Rb2EuI5", "space_group": "Pnma", "share_of_atoms": 0.8, "formation_energy_eV_per_atom": -1.595, "structure_is_by_analogy": true}, {"formula": "LiI", "space_group": "Fm-3m", "share_of_atoms": 0.2, "formation_energy_eV_per_atom": -1.365, "structure_is_from": "the Materials Project"}], "energy_above_that_mixture_meV_per_atom": 60}, "notes_on_the_results": {"notes": ["The states at the Fermi level are averaged over about 0.1 eV. Its bands overlap so little that this average may be what gives it most of them, so they and the Sommerfeld coefficient are only rough.", "Through its 6 I, Li shares corners with 6 Eu. Through its 6 I, Eu shares corners with 6 Li. That count leaves out Rb.", "The formation energy is relative to bcc Rb, bcc Li, distorted bcc Eu (antiferromagnetic in r²SCAN+rVV10) and solid I₂.", "A distortion to a lower symmetry strains the crystal by up to 1.5%, which is averaged out in the structure that is given.", "It has no gap, as the valence and conduction bands overlap, by at least 0.14 eV. r²SCAN puts europium's filled 4f states too high, which often closes a gap, and then makes its magnetic order unreliable. In that functional the crystal's electrons nearly fill whole bands, so the real one may well be a semiconductor.", "r²SCAN+rVV10 can choose the wrong magnetic order in a metal."], "on_the_method": {"known_error": "On compounds with a large volume per atom in our tests, it missed measured formation enthalpies by 0.06 eV per atom and volumes by 1.7% on average. Its competing phases and elements may have used any of our builds. Put on one zero, their energies agreed within 0.13 meV per atom in nine of ten, but about one magnetic run in fifty ended in another state."}}, "run_times": {"relaxation_and_ground_state": ["The learned potential PET-OMat, first guess at the structure, which DFT may not use (10 atoms): 10 s on 4 vCPUs (Intel Xeon).", "r²SCAN+rVV10 single point, 5 runs (10 atoms, spin-polarised): from 57 s to 81 s (both of those: 4×4×4 k-mesh, light settings) on 4 vCPUs (Intel Xeon), summing to 6.1 min.", "r²SCAN+rVV10 single point, 3 runs (20 atoms, 32 k-points, spin-polarised, light settings): 45 to 54 s each on 16 vCPUs (Intel Xeon), summing to 2.5 min.", "r²SCAN+rVV10 relaxation, 2 runs (10 atoms, spin-polarised): 98 s (6×6×6 k-mesh, 2 steps) and 2.0 min (5×5×5 k-mesh, 6 steps) on 16 vCPUs (Intel Xeon).", "r²SCAN+rVV10 single point, 2 runs (10 atoms, 4×4×4 k-mesh, spin-polarised, light settings): 19 to 21 s each on 4 vCPUs (Intel Xeon).", "r²SCAN+rVV10 single point, 3 runs (spin-polarised): from 19 s (10 atoms, 6×6×6 k-mesh) to 52 s (20 atoms, 108 k-points) on 16 vCPUs (Intel Xeon), summing to 95 s.", "r²SCAN+rVV10 single point with band energies, 2 runs (10 atoms, 6×6×6 k-mesh, spin-polarised): 14 s (bands at 3 k-points) and 34 s (bands at 65 k-points) on 16 vCPUs (Intel Xeon).", "r²SCAN+rVV10 single point with density of states (10 atoms, 4×4×4 k-mesh, 8×8×8 k-mesh for the density of states, spin-polarised): 30 s on 16 vCPUs (Intel Xeon).", "r²SCAN+rVV10+SOC single point with density of states (10 atoms, 4×4×4 k-mesh, 8×8×8 k-mesh for the density of states): 3.0 min on 16 vCPUs (Intel Xeon).", "Together these used 3.7 vCPU-hours."]}}